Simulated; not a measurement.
{"formula": "Y8Sn3BiTe4", "space_group": "R-3m", "property": "orbital make-up of the electronic states", "method": {"name": "r²SCAN+rVV10, with Löwdin's projections of the states", "program": "our DFT code", "known_error": "In our tests on 61 crystals, our DFT code and VASP agreed within 0.05 eV on a centre and 1 point on a share nine times in ten, but another choice of orbitals often changes a share by 10 to 60% of itself, and typically moves a centre by 0.1 eV, or by 0.3 for an early metal's d and 0.7 for a metal's p."}, "notes": ["Our DFT code projects the states on free atoms' orbitals, made orthogonal by Löwdin's method, and our own script averages over energy, so counts and shares are approximate.", "A shell's centre is the mean energy of the middle 80% of its filled states, over all its element's atoms, and its marks are the means around their 10% and 90% points. Its count includes its share of the bonds, so a formally empty shell has one too.", "Energies are from the Fermi level, and states are counted down to −17 eV. A shell may have gaps between its marks, so its centre is a mean and needn't be a level. Weight in a distant band can pull a mark far out, and the centre too.", "Densities of states are of both spins, and are converged to about 5%, except beside narrow peaks and in dips. Those at the Fermi level are averaged over about 0.1 eV, so beside a steep edge they take in its tail.", "The rest of the states lies in shells that aren't named, such as most elements' outer s, or in no orbital, as between the atoms. Most metals' empty p shells aren't projected on, so their neighbours' counts and shares take in part of that weight.", "The d shell of Y is wide enough to take in part of the neighbours' states, so its weight in the filled states and at the Fermi level can be too high.", "These states are calculated without spin–orbit coupling, which would split Bi 6p, Sn 5p and Te 5p."], "values": {"filled_shells": {"Y 4d": {"electrons_per_atom": 2.0, "centre_eV": -2.72, "lower_mark_eV": null, "upper_mark_eV": -0.8}, "Sn 5s": {"electrons_per_atom": 1.4, "centre_eV": -7.35, "lower_mark_eV": -7.8, "upper_mark_eV": -6.1}, "Sn 5p": {"electrons_per_atom": 3.3, "centre_eV": -1.7, "lower_mark_eV": -3.4, "upper_mark_eV": -0.9}, "Bi 6s": {"electrons_per_atom": 1.6, "centre_eV": -11.26, "lower_mark_eV": -11.3, "upper_mark_eV": -10.9}, "Bi 6p": {"electrons_per_atom": 3.9, "centre_eV": -2.64, "lower_mark_eV": -4.1, "upper_mark_eV": -1.5}, "Te 5s": {"electrons_per_atom": 1.7, "centre_eV": -12.36, "lower_mark_eV": -12.7, "upper_mark_eV": -11.9}, "Te 5p": {"electrons_per_atom": 4.6, "centre_eV": -4.03, "lower_mark_eV": -5.0, "upper_mark_eV": -2.7}}, "states_at_the_fermi_level_per_eV_per_atom": 0.18, "mean_states_per_eV_per_atom_in_ranges_from_the_fermi_level": {"−1.5 to 0 eV": 0.44, "−0.3 to 0 eV": 0.16, "0 to 0.3 eV": 0.22, "0 to 1.5 eV": 0.47}, "shares_at_the_fermi_level_percent": {"Y 4d": 76, "Sn 5p": 11, "Te 5p": 6, "Bi 6p": 2, "the rest": 5}, "states_at_the_fermi_level_per_eV_per_atom_of_its_element": {"Y 4d": 0.28, "Sn 5s": 0.001, "Sn 5p": 0.11, "Bi 6s": 0.001, "Bi 6p": 0.057, "Te 5s": 0.001, "Te 5p": 0.045}}, "structure": {"cell": {"a": 8.781, "c": 21.518}, "sites": [["Y", "6c", 0, 0, 0.2452], ["Y", "18h", 0.1637, 0.8363, 0.0878], ["Sn", "9d", 0.5, 0, 0.5], ["Bi", "3b", 0, 0, 0.5], ["Te", "3a", 0, 0, 0], ["Te", "9e", 0.5, 0, 0]], "relaxed_in": "r²SCAN+rVV10", "starting_structure": "a calculated one from the Alexandria database"}, "ground_state": {"method": "r²SCAN+rVV10", "program": "our DFT code", "energy_above_hull_meV_per_atom": 2, "magnetic_order": "none"}, "notes_on_the_results": {"notes": ["Part of Y 4d lies far down, among the s bands, which pull its lower mark down to −7.6 eV, so that isn't given as a value.", "Within 1.5 eV of the Fermi level the density of states, per eV and atom and averaged over about 0.1 eV, is highest (1.04) at −1.40 eV. It stays above half of that from −2.03 to −0.98 eV, which reaches beyond those 1.5 eV. Within 1.5 eV of the Fermi level it is lowest (0.11) at −0.40 eV."]}, "run_times": {"this_property": ["Our DFT code, r²SCAN+rVV10 single point with density of states (16 atoms, 5×5×5 k-mesh, 9×9×9 k-mesh for the density of states): 53 s on 16 vCPUs (AMD EPYC)."]}}